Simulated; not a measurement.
{"formula": "KSrCoCl5", "space_group": "C2/c", "property": "magnetic ground state among collinear orders", "method": {"name": "r²SCAN+U+rVV10 (U = 2.3 eV on Co)", "program": "dft", "known_error": "On oxides and halides with a U in our tests, it told rightly whether a magnet has a net moment or is an antiferromagnet in 158 of 184, missed measured ordered moments by 0.3 μB on average, and gave an order to 10 of 11 that really have none. Its competing phases and elements may have used any of our builds. Put on one zero, their energies agreed within 0.13 meV per atom in nine of ten, but about one magnetic run in fifty ended in another state."}, "notes": ["The moments are spins alone, and a site's is that within a sphere whose radius is about 0.4 of its atom's shortest bond.", "A label such as Cl2 counts that element's sites, in the structure's order.", "In our tests on five chlorides and bromides, the gap in r²SCAN with a U was up to 1.5 eV too narrow."], "caution": "Some of these results are doubtful; see the notes after them.", "values": {"magnetic_order": "ferromagnetic", "kind_of_order_is_decided_in_this_method": false, "net_moment_μB_per_formula_unit": 3.0, "magnetisation_T": 0.14, "site_moments_μB": {"Co": 2.6, "Cl2": 0.04, "Cl3": 0.04}, "list_of_orders": [{"order": "spins opposed in none of the Co–Co pairs at 5.47 Å and all at 6.58 Å", "energy_meV_per_magnetic_atom": -0.2}, {"order": "spins opposed in half of the Co–Co pairs at 5.47 Å and half at 6.58 Å", "energy_meV_per_magnetic_atom": -0.2}, {"order": "spins opposed in all of the Co–Co pairs at 5.47 Å and none at 6.58 Å", "energy_meV_per_magnetic_atom": -0.2}, {"order": "spins opposed in half of the Co–Co pairs at 5.47 Å and none at 6.58 Å", "energy_meV_per_magnetic_atom": -0.2}, {"order": "parallel spins", "energy_meV_per_magnetic_atom": 0}]}, "structure": {"cell": {"a": 8.877, "b": 12.066, "c": 9.766, "beta": 111.99}, "sites": [["K", "4e", 0, 0.3569, 0.25], ["Sr", "4a", 0, 0, 0], ["Co", "4e", 0, 0.6825, 0.25], ["Cl", "4e", 0, 0.1081, 0.25], ["Cl", "8f", 0.1338, 0.2088, 0.6419], ["Cl", "8f", 0.1637, 0.429, 0.9366]], "relaxed_in": "r²SCAN+U+rVV10 (U = 2.3 eV on Co)", "starting_structure": "a calculated one from the Alexandria database"}, "ground_state": {"method": "r²SCAN+U+rVV10", "program": "dft", "energy_above_hull_meV_per_atom": 73}, "notes_on_the_results": {"notes": ["By their coarse meshes of k-points, the list's energies can be several meV off.", "The lowest orders that were compared lie within 1 meV per magnetic atom of each other, so in this method the crystal would order only below about 10 K, if at all, unless other pairs of spins couple more strongly.", "The magnetic order is undecided, since the lowest states are too close to rank with confidence. One of them has opposed spins and no net moment, and the values are for another.", "No state is clearly lower than this one, of those found from 11 collinear starts. The list's distances and energies, per Co, are from rougher runs with fewer k-points, on the structure relaxed from parallel spins. With the two compared states relaxed and with the full k-points, the lowest of them lies 0.1 meV per Co below this state, which is too little to count. The gap depends on the order: in r²SCAN+U+rVV10 and on the same k-points, another state, with opposed spins and no net moment, has a gap that is 0.09 eV wider. The list leaves out further states, from −0.1 up.", "The electrons with a U may settle in several states, and this is the lowest that a search found in this cell."]}}